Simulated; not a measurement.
{"formula": "RhSi", "space_group": "P2_1/c", "property": "relaxed structure and ground state", "method": {"name": "BEEF-vdW", "program": "VASP 6.6.1", "in_general": "The crystal is relaxed with density functional theory in VASP, a plane-wave PAW code, using BEEF-vdW, a nonlocal van der Waals functional that was trained on molecules, solids and surfaces, with spin. DFT starts from a learned potential's guess (PET-MAD or PET-OMat) where that lies near the starting structure, and from the starting structure too where the guess goes far. A few collinear magnetic orders are tried wherever a moment survives, and the relaxation keeps the starting symmetry unless such an order lowers it. All this is at 0 K, for perfectly ordered crystals, without zero-point energy, spin–orbit coupling or a Hubbard U. VASP gives the energies, forces and stresses, and our own optimiser moves the atoms and the cell, with the stress corrected for the finite cutoff."}, "values": {"volume_Å3_per_atom": 13.47, "density_g_per_cm3": 8.08, "formation_energy_eV_per_atom": -0.762, "band_gap_eV": 0.0, "magnetic_order": "none"}, "structure": {"cell": {"a": 4.623, "b": 4.616, "c": 5.599, "beta": 115.62}, "sites": [["Rh", "4e", 0.1998, 0.1439, 0.3834], ["Si", "4e", 0.2904, 0.6467, 0.5611]], "relaxed_in": "BEEF-vdW", "starting_structure": "a measured one from the Crystallography Open Database", "before_relaxation": {"space_group": "P2_1/c", "cell": {"a": 4.588, "b": 4.568, "c": 5.535, "beta": 115.92}, "sites": [["Rh", "4e", 0.1994, 0.1499, 0.3994], ["Si", "4e", 0.303, 0.638, 0.606]]}}, "measured": ["Measured at an unlisted temperature: a = 4.588 Å, b = 4.568 Å, c = 5.535 Å and β = 115.92° (Schellenberg et al., Journal of the Less-Common Metals 109, 261, 1985; COD 1540903). The relaxed volume is 3.3% larger. In the measured cell, the relaxed fractional coordinates put every atom within 0.24 Å of its measured place."], "notes_on_the_results": {"notes": ["Relaxed RhSi: space group P2_1/c, 8 atoms in the primitive cell, 13.47 Å³ per atom, 8.08 g/cm³", "Neighbours: Rh has 7 Si (6 at 2.43 to 2.60 and 1 at 2.98 Å) and 6 Rh at 2.84 to 2.99 Å. Si has 7 Rh (6 at 2.43 to 2.60 and 1 at 2.98 Å) and 4 Si (1 at 2.68, 1 at 2.81 and 2 at 2.96 Å).", "DFT ends in this structure both from the starting structure and from a learned potential's guess.", "Formation energy: −0.762 eV per atom, from fcc Rh (space group Fm-3m) and Si (space group Fd-3m).", "Magnetism: no moments. No lower state came from starting with parallel spins.", "Band gap (BEEF-vdW): none, as the valence and conduction bands overlap, by at least 0.46 eV. The density of states at the Fermi level, averaged over about 0.1 eV, is 0.08 per eV per atom."]}, "run_times": {"this_calculation": ["VASP, BEEF-vdW single point, 5 runs (8 atoms): from 42 s (48 k-points, spin-polarised, light settings) to 2.1 min (420 k-points) on 16 vCPUs, summing to 7.2 min.", "The learned potential PET-OMat, finite-difference Hessian to precondition DFT's relaxation, 2 runs (8 atoms): 12 to 13 s each on 4 vCPUs (AMD EPYC).", "VASP, BEEF-vdW relaxation, 2 runs (8 atoms): 3.1 min (72 k-points, 7 steps) and 4.2 min (192 k-points, 4 steps) on 16 vCPUs (AMD EPYC).", "VASP, BEEF-vdW single point with band energies (8 atoms, 420 k-points, bands at 1,364 k-points): 8.7 min on 16 vCPUs (Intel Xeon).", "Together these used 6.2 vCPU-hours."]}}